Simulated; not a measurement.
{"formula": "Rb2RuCl2F4", "space_group": "C2/m", "property": "band gap", "method": {"name": "HSE06, without phonons or spin–orbit coupling", "program": "dft", "known_error": "In our one test on a magnet of a 4d or 5d metal HSE06's gap was about 2 eV wider than the measured one, and in 44 magnetic insulators of 3d metals it missed by 0.7 eV on average."}, "notes": ["Whether the gap is direct is judged in the zone of the magnetic cell, which is twice as large as the crystal's primitive cell and folds its bands.", "The remaining notes are on the crystal's structure and ground state.", "r²SCAN+rVV10 can choose the wrong magnetic order, or give one to a crystal that really has none."], "caution": "The crystal's structure or ground state is in some doubt; see the notes after the results.", "structure": {"cell": {"a": 9.093, "b": 8.286, "c": 6.639, "beta": 133.12}, "sites": [["Rb", "4g", 0, 0.2486, 0], ["Ru", "2c", 0, 0, 0.5], ["Cl", "4h", 0, 0.2818, 0.5], ["F", "4i", 0.1663, 0, 0.4238], ["F", "4i", 0.2339, 0, 0.8974]], "relaxed_in": "r²SCAN+rVV10", "starting_structure": "a calculated one, made by putting other elements into a structure from the Materials Project or the Crystallography Open Database and relaxing it with the learned potential PET-OMat"}, "values": {"band_gap_eV": 2.16, "gap_type": "indirect", "least_direct_gap_eV": 2.24}, "ground_state": {"method": "r²SCAN+rVV10", "program": "dft", "energy_above_hull_meV_per_atom": 25, "band_gap_eV": 0.57, "magnetic_order": "antiferromagnetic", "kind_of_order_is_decided_in_this_method": false}, "notes_on_the_results": {"notes": ["The remaining notes are on the crystal's structure and ground state.", "The crystal's relaxation began in space group I4/m with 9 atoms in the primitive cell, and didn't keep that symmetry.", "The magnetic order is undecided, since the lowest states are too close to rank with confidence.", "The ground state leaves out spin–orbit coupling, which is strong on Ru, and can change or remove the moments, and with them the order and any gap."]}, "run_times": {"this_property": ["HSE06 single point with band energies (18 atoms, 24 k-points, bands at 5 k-points, spin-polarised): 37 s on 16 vCPUs (AMD EPYC)."]}}